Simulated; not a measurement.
{"formula": "V2FePd5", "space_group": "Pbam", "property": "orbital make-up of the electronic states", "method": {"name": "r²SCAN, with Löwdin's projections of the states", "program": "our DFT code", "known_error": "In our tests on 61 crystals, our DFT code and VASP agreed within 0.05 eV on a centre and 1 point on a share nine times in ten, but another choice of orbitals often changes a share by 10 to 60% of itself, and typically moves a centre by 0.1 eV, or by 0.3 for an early metal's d and 0.7 for a metal's p."}, "notes": ["Our DFT code projects the states on free atoms' orbitals, made orthogonal by Löwdin's method, and our own script averages over energy, so counts and shares are approximate.", "A shell's centre is the mean energy of the middle 80% of its filled states, over all its element's atoms, and its marks are the means around their 10% and 90% points. Its count includes its share of the bonds, so a formally empty shell has one too.", "Energies are from the Fermi level, and states are counted down to −12 eV, or −17 for V 3d. A shell may have gaps between its marks, so its centre is a mean and needn't be a level. Weight in a distant band can pull a mark far out, and the centre too.", "Densities of states are of both spins, and are converged to about 5%, except beside narrow peaks and in dips. Those at the Fermi level are averaged over about 0.1 eV, so beside a steep edge they take in its tail.", "The rest of the states lies in shells that aren't named, such as most elements' outer s, or in no orbital, as between the atoms. Most metals' empty p shells aren't projected on, so their neighbours' counts and shares take in part of that weight.", "The remaining notes are on the crystal's structure and ground state.", "r²SCAN puts the magnetic metals Cr, Fe and Co too low in energy beside many of their compounds, so one that has been made can seem unstable, most of all where that element is among its competing phases.", "r²SCAN can give a metal moments that are too large, or that the real one lacks, and can choose the wrong order."], "structure": {"cell": {"a": 5.463, "b": 10.937, "c": 3.836}, "sites": [["V", "4g", 0.2469, 0.125, 0], ["Fe", "2b", 0, 0, 0.5], ["Pd", "2d", 0, 0.5, 0.5], ["Pd", "4g", 0.2409, 0.8807, 0], ["Pd", "4h", 0.009, 0.2459, 0.5]], "relaxed_in": "r²SCAN", "starting_structure": "a calculated one from the Alexandria database"}, "values": {"filled_shells": {"V 3d": {"electrons_per_atom": 3.7, "centre_eV": -1.85, "lower_mark_eV": -4.8, "upper_mark_eV": -0.2}, "Fe 3d": {"electrons_per_atom": 6.5, "centre_eV": -3.46, "lower_mark_eV": -5.2, "upper_mark_eV": -0.9}, "Pd 4d": {"electrons_per_atom": 9.3, "centre_eV": -3.4, "lower_mark_eV": -5.2, "upper_mark_eV": -1.4}}, "states_at_the_fermi_level_per_eV_per_atom": 0.64, "mean_states_per_eV_per_atom_in_ranges_from_the_fermi_level": {"−1.5 to 0 eV": 0.93, "−0.3 to 0 eV": 0.84, "0 to 0.3 eV": 0.56, "0 to 1.5 eV": 0.9}, "shares_at_the_fermi_level_percent": {"V 3d": 47, "Pd 4d": 27, "Fe 3d": 11, "the rest": 15}, "states_at_the_fermi_level_per_eV_per_atom_of_its_element": {"V 3d": 1.2, "Fe 3d": 0.57, "Pd 4d": 0.27}}, "ground_state": {"method": "r²SCAN", "program": "our DFT code", "energy_above_hull_meV_per_atom": 9, "magnetic_order": "ferrimagnetic"}, "notes_on_the_results": {"notes": ["Within 1.5 eV of the Fermi level the density of states, per eV and atom and averaged over about 0.1 eV, is highest (1.76) at +1.30 eV. Within 1.5 eV of the Fermi level it is lowest (0.52) at +0.15 eV."]}, "run_times": {"this_property": ["Our DFT code, r²SCAN single point with density of states (16 atoms, 252 k-points, 1,224-point k-mesh for the density of states, spin-polarised): 3.8 min on 16 vCPUs (Intel Xeon)."]}}